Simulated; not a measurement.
{"formula": "C15H9NO6", "space_group": "P-1", "property": "refractive index and optical absorption", "method": {"name": "r²SCAN+rVV10 by independent particles, moved to HSE06's gap, without excitons, local fields, phonons or spin–orbit coupling", "program": "dft", "known_error": "In our tests on three crystals of molecules or rare-gas atoms the refractive index was 6 to 9% too high, partly because their relaxed cells are denser than the measured ones."}, "notes": ["Local fields, which are strong in a molecule or a molecular ion, would lower the index most along its bonds, and can halve the birefringence, though they hardly changed a carbonate's.", "The onsets rest on HSE06's gap, which is too narrow in such crystals, and leave out excitons, which lower a real edge and so take back much of that error, or reverse it. In our two tests, that gap lay 0.3 and 0.4 eV above the measured edge of absorption.", "Coordinates of k are in the reciprocal axes of the conventional cell."], "caution": "The crystal's structure or ground state is in some doubt; see the notes after the results.", "structure": {"cell": {"a": 7.742, "b": 7.99, "c": 11.011, "alpha": 88.02, "beta": 67.29, "gamma": 70.08}, "sites": [["C", "2i", 0.1018, 0.012, 0.1677], ["C", "2i", 0.1155, 0.1487, 0.0886], ["C", "2i", 0.2074, 0.6481, 0.2608], ["C", "2i", 0.2242, 0.7914, 0.3111], ["C", "2i", 0.2327, 0.4815, 0.4348], ["C", "2i", 0.2328, 0.9431, 0.2322], ["C", "2i", 0.2459, 0.3176, 0.4835], ["C", "2i", 0.2393, 0.6247, 0.5005], ["C", "2i", 0.2369, 0.7896, 0.4402], ["C", "2i", 0.2554, 0.5977, 0.6232], ["C", "2i", 0.2635, 0.2951, 0.6044], ["C", "2i", 0.2607, 0.2246, 0.0702], ["C", "2i", 0.2656, 0.4374, 0.6753], ["C", "2i", 0.3786, 0.0156, 0.2143], ["C", "2i", 0.393, 0.1539, 0.1343], ["H", "2i", -0.0156, 0.9589, 0.1824], ["H", "2i", 0.0106, 0.2036, 0.0423], ["H", "2i", 0.1924, 0.6416, 0.1676], ["H", "2i", 0.2381, 0.211, 0.4302], ["H", "2i", 0.2625, 0.7058, 0.6753], ["H", "2i", 0.2764, 0.4173, 0.7705], ["H", "2i", 0.2717, 0.0515, 0.601], ["H", "2i", 0.3781, 0.3923, 0.9909], ["H", "2i", 0.4856, 0.9655, 0.2595], ["O", "2i", 0.2108, 0.4967, 0.3171], ["O", "2i", 0.2443, 0.9206, 0.493], ["O", "2i", 0.2644, 0.359, 0.9955], ["O", "2i", 0.2757, 0.1407, 0.6586], ["O", "2i", 0.3457, 0.835, 0.8201], ["O", "2i", 0.436, 0.6552, 0.9535], ["N", "2i", 0.4544, 0.7766, 0.8795]], "relaxed_in": "r²SCAN+rVV10", "starting_structure": "a measured one from the Crystallography Open Database"}, "values": {"refractive_index_at_long_wavelengths": 1.93, "electronic_permittivity": 3.72, "refractive_index_at_589_nm": 2.05, "refractive_index_at_589_nm_by_polarisation": {"at 60° from a": 1.65, "at 31° from c": 2.15, "at 21° from b": 2.31}, "birefringence_at_long_wavelengths": 0.568, "birefringence_at_589_nm": 0.662, "abbe_number": null, "onset_of_direct_absorption_at_1_per_μm_eV": 2.6, "onset_above_band_gap_eV": 0.03, "onset_of_direct_absorption_at_10_per_μm_eV": 2.76, "direct_absorption_at_589_nm_per_μm": 0, "efficiency_of_an_ideal_solar_cell_0.5_μm_thick_by_direct_absorption_percent": 10.5}, "ground_state": {"method": "r²SCAN+rVV10", "program": "dft", "energy_above_hull_meV_per_atom": 340, "magnetic_order": "none"}, "notes_on_the_results": {"notes": ["Every transition is moved up by 0.73 eV, which makes the least direct gap 2.57 eV, as in HSE06. That is also its band gap.", "The transition across r²SCAN+rVV10's least direct gap, at the zone-boundary point k = (0.5, 0.5, 0.5), is weak: its Kane energy 2|p|²/m is 0.04 eV, as a mean over polarisations. The first transition at that point whose mean Kane energy is 1 eV or more lies 1.50 eV higher.", "Some polarisation reaches 1 per μm at 2.58 eV, and at 2.95 eV all of them do, a spread of 0.37 eV. The first polarisation lies at 33° from a and the last at 32° from c, 78° apart.", "Up to 10 eV, the mean ε₂, smoothed by 0.1 eV, has 6 peaks, of which the lowest in energy and the most prominent are 1.2 at 2.8 eV, 5.5 at 4.3 eV, 5.4 at 4.8 eV and 4.0 at 5.4 eV.", "The mean index rises by 0.2067 from 656 to 486 nm, for an Abbe number of 5.1, which doesn't count, since the crystal absorbs at or near those wavelengths.", "Sunlight (AM1.5G) offers 5.4 mA/cm² above the band gap of 2.57 eV, of which a film 500 nm thick on a mirror, with no reflection at its front, absorbs 5.0. With only the radiative loss of a perfect absorber with that gap, a film's efficiency would be 10.5%.", "The remaining notes are on the crystal's structure and ground state.", "Its volume ends 6% smaller than in the measured structure from which it began. The calculation leaves out thermal and zero-point expansion.", "In our tests on crystals of molecules, so narrow a gap in r²SCAN+rVV10 was typically 25 to 40% narrower than HSE06's, which may itself be too narrow."]}, "run_times": {"this_property": ["HSE06 single point with band energies (62 atoms, 18 k-points, bands at 8 k-points): 23 s on 32 vCPUs (AMD EPYC).", "r²SCAN+rVV10 single point with independent-particle optics (62 atoms, 36 k-points, 255 bands, k·p interpolation between the k-points): 2.1 min on 16 vCPUs (Intel Xeon).", "r²SCAN+rVV10 single point with independent-particle optics (62 atoms, 36 k-points, 1 k-point for the optics, 80 empty bands): 79 s on 16 vCPUs (Intel Xeon).", "Together these used 67 vCPU-minutes."]}}